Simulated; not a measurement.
{"material": "amorphous As₄₀Ge₁₈Se₄₂", "nominal_atomic_percent": {"As": 40.0, "Ge": 18.0, "Se": 42.0}, "how_its_cells_were_made": "A learned potential (a NEP) cooled 6 melts of about 100 atoms (starting temperature 1200 K) at 0.7 K/ps, under 0.3 GPa, and another, PET-MAD, annealed them. VASP, in r²SCAN+rVV10 without spin, then relaxed each glass's atoms and volume at 0 K. The melts were cooled under a load, which was chosen to bring six trial glasses near their measured densities. So fast a quench leaves more disorder than a real glass has, and the composition may really crystallise or unmix.", "cell": "Number 4 of 6. One cell's values scatter about the glass's.", "atoms_in_the_cell": {"As": 40, "Ge": 18, "Se": 42}, "structure": {"method": "A learned potential's quench, last relaxed in r²SCAN+rVV10 by our DFT code.", "cubic_cell_side_angstrom": 14.136, "positions_angstrom": {"As": [[13.38, 8.85, 3.54], [11.22, 0.67, 10.85], [7.63, 1.13, 2.88], [2.2, 9.8, 9.66], [10.61, 11.61, 6.47], [10.14, 9.66, 3.07], [8.11, 12.22, 10.66], [10.94, 7.94, 12.59], [8.5, 10.05, 1.29], [1.4, 8.4, 4.53], [5.99, 4.58, 2.64], [5.79, 11.19, 13.2], [8.55, 2.59, 9.54], [11.91, 1.8, 14.09], [11.97, 4.35, 11.54], [4.27, 4.73, 10.09], [10.1, 3.85, 3.04], [10.21, 1.09, 8.5], [9.55, 12.8, 8.62], [13.79, 8.66, 1.12], [7.16, 0.59, 6.58], [5.97, 1.61, 4.66], [12.36, 6.03, 13.32], [8.8, 0.18, 11.64], [11.93, 13.02, 9.35], [14.06, 11.61, 5.38], [2.09, 9.97, 12.1], [13.2, 4.51, 3.28], [0.23, 13.94, 6.27], [10.26, 3.2, 12.91], [3.43, 11.99, 12.87], [2.16, 10.75, 4.85], [2.4, 0.87, 5.77], [0.71, 11.73, 9.14], [7.97, 3.37, 1.83], [2.78, 8.09, 2.48], [1.77, 4.67, 9.6], [1.82, 9.93, 1.17], [10.36, 5.09, 0.36], [8.81, 6.8, 13.44]], "Ge": [[7.77, 12.21, 2.53], [0.08, 5.33, 6.52], [5.15, 6.28, 6.87], [3.55, 6.06, 12.05], [0.74, 1.5, 12.46], [4.28, 11.07, 9.65], [5.04, 13.45, 6.89], [5.8, 0.66, 1.24], [4.08, 8.52, 12.32], [12.29, 6.72, 3.99], [6.96, 7.62, 4.61], [12.65, 13.19, 12.89], [4.17, 2.79, 13.76], [6.27, 3.99, 4.99], [8.36, 9.62, 4.74], [10.15, 5.5, 10.4], [12.51, 2.82, 5.09], [9.86, 11.47, 13.97]], "Se": [[6.57, 11.13, 4.42], [1.22, 5.99, 11.57], [3.3, 0.48, 8.01], [8.04, 5.64, 11.52], [6.53, 2.13, 8.31], [10.11, 2.73, 5.25], [2.93, 2.23, 11.84], [9.74, 4.37, 8.35], [11.03, 1.76, 2.17], [3.66, 1.7, 1.67], [5.74, 9.59, 10.89], [4.04, 13.09, 10.86], [8.99, 13.72, 13.95], [13.72, 10.41, 7.45], [10.92, 7.73, 10.23], [5.42, 12.43, 1.37], [14.11, 1.22, 10.33], [12.12, 11.58, 0.52], [10.13, 7.12, 3.07], [7.54, 5.81, 6.14], [6.66, 6.84, 2.39], [6.26, 1.72, 13.29], [12.27, 6.7, 6.39], [4.24, 5.17, 14.14], [0.73, 13.63, 13.73], [13.55, 3.16, 7.23], [1.11, 4.99, 4.39], [13.96, 3.1, 14.03], [5.31, 9.07, 0.15], [1.81, 11.77, 2.66], [5.01, 6.8, 9.13], [3.96, 13.41, 4.74], [4.16, 4.3, 6.13], [9.57, 10.66, 11.73], [10.08, 12.5, 4.46], [1.66, 6.39, 7.92], [9.4, 9.52, 6.84], [4.9, 8.27, 5.67], [13.02, 11.3, 10.73], [5.62, 11.3, 7.7], [13.37, 0.72, 4.27], [1.25, 6.84, 1.07]]}}, "density": {"method": "The volume that VASP's r²SCAN+rVV10 gave after the learned potential's quench.", "known_error": "It was about 4% under the measured density in 32 chalcogenide glasses and films.", "g_per_cm3": 4.48}, "thermal_conductivity": {"method": "Calculated by the harmonic theory of Allen and Feldman, in r²SCAN+rVV10 without spin, by our plane-wave PAW DFT code. That relaxed the cell's atoms again at its volume, to 0.003 eV/Å, and found its force constants by perturbation theory, at 300 eV and Γ. They were interpolated to 4×4×4 wavevectors, with the long-ranged forces of the Born charges. A mode's diffusivity sums its couplings to the others by the heat flux, and we gave that sum's delta function a Gaussian's standard deviation of 0.44 meV, which is four spacings of the lower half of the modes. The modes have Bose–Einstein statistics, and the structure is frozen at every temperature. Anharmonicity, the long free paths of sound waves, any electrons' heat and a film's interfaces are left out.", "known_error": "It usually reads low, and it failed its check on changes. For about 35 chalcogenide glasses and films at room temperature, it gave a median of about 0.75 of the measured value, and 0.6 to 1.15 for eight in ten. Most bulk selenides read about 0.7, as did Ge₂Sb₂Te₅, the best-measured film, while one laboratory's films and two Te-rich glasses mostly read high. It followed the changes among bulk Ge–Ga–Se glasses, but among like tellurides it did worse than assuming none. Other temperatures are unchecked, and many such glasses soften or crystallise below 600 K.", "at_300_k_w_per_m_k": 0.15, "along_x_y_and_z_at_300_k_w_per_m_k": [0.136, 0.162, 0.152], "by_temperature_w_per_m_k": {"100 K": 0.134, "150 K": 0.143, "200 K": 0.147, "250 K": 0.149, "300 K": 0.15, "400 K": 0.151, "500 K": 0.152, "600 K": 0.152}}, "dielectric_response": {"method": "Perturbation theory in r²SCAN+rVV10 by our DFT code, on one shifted k-point, with the ions' part from the harmonic modes at Γ. One soft mode can dominate that part in a cell.", "known_error": "These weren't checked against measurements, and defect levels in a quenched cell's gap can inflate them. In 99 chalcogenide cells the electronic constant was a median 6% above that of a method in VASP, and the static one 9%. In this cell, the program warned that the k-points may be too few for this response.", "electronic_dielectric_constant": 9.53, "static_dielectric_constant": 14.7, "mean_born_charges_e": {"As": 0.5, "Ge": 2.24, "Se": -1.44}}, "run_times": ["r²SCAN+rVV10 relaxation, perturbation theory with a field and Allen–Feldman sums in our DFT code (100 atoms): 927 s on 16 vCPUs (AMD EPYC)."]}